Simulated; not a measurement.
{"formula": "Al2SbP", "space_group": "P-4m2", "property": "effective masses", "method": {"name": "r²SCAN+rVV10 without spin–orbit coupling or phonons, as the bare bands' conductivity masses, averaged over each edge's carriers at 300 K", "program": "The DFT code and BoltzTraP2 26.3.1", "known_error": "In our tests against HSE06 with spin–orbit coupling, r²SCAN's mean masses were 8% off for the electrons of 12 semiconductors and 13% off for the holes of nine, which were mostly too light."}, "notes": ["A carrier's mass is the harmonic mean over directions.", "The distance to the next band is the least at one k-point, among the states within 0.1 eV of the edge.", "Spin–orbit coupling on its heavy atoms can change the masses markedly.", "Spin–orbit coupling splits a degenerate valence top, and can make the holes' density-of-states mass lighter.", "The remaining notes are on the crystal's structure and ground state.", "Without spin–orbit coupling, a narrow gap in r²SCAN+rVV10 of a compound of Sb, Te, Hg or Tl can be too wide as well as too narrow.", "With spin–orbit coupling a gap in r²SCAN+rVV10 is usually too narrow, so it needn't be nearer the real one than the gap without."], "caution": "Some of these results are doubtful; see the notes after them.", "values": {"electron_mass_mₑ": 0.28, "electron_masses_by_direction_mₑ": {"in the ab plane": 0.33, "along c": 0.22}, "electron_density_of_states_mass_mₑ": 0.35, "effective_density_of_conduction_states_at_300_K_per_cm3": 5.1e+18, "conduction_bottom_at": "M", "distance_to_the_next_conduction_band_eV": 0.76, "hole_mass_mₑ": 0.35, "hole_masses_by_direction_mₑ": {"in the ab plane": 0.3, "along c": 0.55}, "hole_density_of_states_mass_mₑ": 1.2, "effective_density_of_valence_states_at_300_K_per_cm3": 3.3e+19, "valence_top_at": "Γ", "distance_to_the_next_valence_band_eV": 0.0}, "structure": {"cell": {"a": 4.101, "c": 5.823}, "sites": [["Al", "2g", 0, 0.5, 0.2778], ["Sb", "1a", 0, 0, 0], ["P", "1c", 0.5, 0.5, 0.5]], "relaxed_in": "r²SCAN+rVV10", "starting_structure": "a calculated one from the Alexandria database"}, "ground_state": {"method": "r²SCAN+rVV10", "program": "dft", "energy_above_hull_meV_per_atom": 75, "magnetic_order": "none"}, "notes_on_the_results": {"notes": ["Two bands meet at the valence top.", "HSE06 puts the conduction bottom at Γ, so the electrons' masses may differ from these."]}, "run_times": {"this_property": ["r²SCAN+rVV10 single point with band energies, 7 runs (4 atoms, 216 k-points): from 6 s (bands at 1 k-point) to 14 s (bands at 320 k-points) on 4 vCPUs (AMD EPYC), summing to 77 s.", "BoltzTraP2, band interpolation and Boltzmann transport (4 atoms, 4 bands, 718 irreducible k-points): 26 s on 4 vCPUs (Intel Xeon).", "Together these used 6.9 vCPU-minutes."]}}